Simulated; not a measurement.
{"formula": "BaP3", "space_group": "C2/m", "property": "point defect", "of": {"defect": "Se on P's site", "site": ["P", "8j", 0.0839, 0.2669, 0.7095]}, "method": {"name": "r²SCAN+rVV10 supercell at one k-point, searched from several starting structures in PBEsol, corrected for its size, and set against HSE06's band edges", "program": "VASP 6.6.1, with our DFT code for the band edges and the permittivity, and pydefect 0.10.1 for the correction", "known_error": "Twenty donors' levels were 0.15 eV from measured ones on average, but the seven deeper than 0.1 eV were 0.4 off and the worst 1.4; formation energies were 0.5 eV off for Schottky and Frenkel pairs, nearly all in halides, and a like calculation of neutral oxygen vacancies was 0.8 eV off."}, "caution": "Some of these results are doubtful; see the notes after them.", "structure": {"cell": {"a": 11.673, "b": 7.664, "c": 4.764, "beta": 112.63}, "sites": [["Ba", "4i", 0.1729, 0, 0.3139], ["P", "4i", 0.4079, 0, 0.0194], ["P", "8j", 0.0839, 0.2669, 0.7095]], "relaxed_in": "r²SCAN+rVV10", "starting_structure": "a calculated one from the Materials Project"}, "values": {"host_band_gap_eV": 1.17, "stable_charges": [1, 0, -1], "transition_levels": [{"charges": "+1/0", "above_valence_band_eV": 0.93, "below_conduction_band_eV": 0.24}, {"charges": "0/-1", "above_valence_band_eV": 1.01, "below_conduction_band_eV": 0.16}], "formation_energy_with_fermi_level_at_valence_band_top_eV": {"+1": 0.87, "0": 1.8, "-1": 2.81}, "formation_energy_with_fermi_level_in_mid_gap_eV": 1.45, "growth_for_these_energies": {"favours_the_defect": "most", "chemical_potentials_from_elements_at_0_K_eV": {"Se": -1.65, "P": -0.09}, "in_equilibrium_with": ["solid Ba₃P₁₄ from the Materials Project", "solid BaSe from the Materials Project"]}, "unpaired_electrons": {"+1": 0, "0": 1, "-1": 0}, "capture_of_a_carrier": {"charge_before": 0, "captures": "hole", "zero_phonon_line_eV": 0.93, "relaxation_energy_eV": 0.46, "mean_phonon_energy_meV": 19, "huang_rhys_factor": 24.5, "classical_barrier_to_nonradiative_capture_eV": 0.12, "emission_peak_if_radiative_eV": 0.47, "emission_width_at_300_K_eV": 0.37}}, "ground_state": {"method": "r²SCAN+rVV10", "program": "our DFT code", "energy_above_hull_meV_per_atom": 0, "magnetic_order": "none"}, "notes_on_the_results": {"notes": ["Charges from +1 to −1 were calculated, in a supercell of 48 atoms whose images lie 9.5 Å apart. There, at one mean-value k-point, away from Γ, VASP relaxed ten defect structures with PBEsol, and then, with r²SCAN+rVV10, the best at each charge that the defect held. A relaxation stops, often at its first step in the second functional, once it is predicted to gain under 4 meV more in the first or 8 meV in the second, and that gain is counted. One that runs out of steps may have up to 50 meV left. The size correction (after Kumagai and Oba) uses a static permittivity of 12.2 to 15.1 by axis. Of two sites it is on the one that is lowest at a charge of +1, by 0.82 eV in PBEsol. Its other charges were started only there, and on another site its levels may differ.", "Aligned by the mean electrostatic potential, HSE06's valence-band top lies 0.28 eV below r²SCAN+rVV10's, and its conduction-band bottom 0.18 eV above r²SCAN+rVV10's, whose gap is 0.71 eV with the supercell's settings. Unless it is said below, a deep level stays put while those edges move, so its depth changes by that edge's shift.", "At a charge of +1, it has 2 P at 2.34 Å, where P had 2 P at 2.19 Å. At a charge of 0, with one unpaired electron and 64% of the atoms' spin on one P and one Se, it has 2 P at 2.31 to 2.77 Å, where P had 2 P at 2.19 Å. At a charge of −1, it has 1 P at 2.30 Å, where P had 2 P at 2.19 Å, and lies 0.4 Å off the site, and one P atom has moved 0.7 Å away from the defect's site.", "At a charge of 0 the defect can capture a hole from the valence-band top, which frees 0.93 eV. The atoms then move, by 3.7 amu^½ Å in mass-weighted distance, and give 0.46 eV to phonons, so the emission peaks at 0.47 eV. Of that relaxation, 0.04 eV is the correction for the cell's size, mostly for the ions' polarisation beyond it. The motion and its forces are only those within the cell. By the forces that set off that motion, the phonons' mean energy is 19 meV, and so the Huang–Rhys factor is 24. That makes the band 0.22 eV wide at half its height in the cold, and 0.37 eV at 300 K. The two states' parabolas cross 0.12 eV up, which is the classical barrier to capture without light. Any error in HSE06's gap passes into these energies. Stiff modes rule the phonons' mean energy, so the Huang–Rhys factor is a lower bound. In our tests in GaN, this method's emission peaks were 0.15 to 0.9 eV too low.", "The level (0/−1) lies inside r²SCAN's own conduction band, and would leave the gap if it moved with that edge to HSE06's. The charge 0 is stable by only 0.04 eV, which is within this method's error, so it may not be stable at all. Only the nearest neighbours are listed, so longer bonds may be left out.", "The remaining notes are on the crystal's structure and ground state.", "At its size, the gap in r²SCAN+rVV10 is typically 20 to 40% too narrow, by our tests, and can be under half the real one."]}, "run_times": {"this_property": ["Our DFT code, r²SCAN single point, 2 runs (8 atoms): 3 s (45 k-points) and 5 s (192 k-points) on 4 vCPUs (AMD EPYC).", "Our DFT code, r²SCAN single point with band energies (8 atoms, 120 k-points, bands at 188 k-points): 5 s on 16 vCPUs (AMD EPYC).", "Our DFT code, r²SCAN single point with band energies, 4 runs (8 atoms): from 4 s (120 k-points, bands at 17 k-points) to 5 s (96 k-points, bands at 4 k-points) on 4 vCPUs (AMD EPYC), summing to 19 s.", "Our DFT code, HSE06 single point with band energies (8 atoms, 90 k-points, bands at 4 k-points): 1.9 min on 16 vCPUs (Intel Xeon).", "Our DFT code, r²SCAN DFPT Γ-point phonons, permittivity and Born charges with their ground state (8 atoms, 120 k-points, further k-points of its own for the field's response): 40 s on 16 vCPUs (Intel Xeon).", "pydefect, finite-size charge corrections, 14 runs: 2 to 3 s each on 4 vCPUs (AMD EPYC), summing to 35 s.", "Its runs, timed or not, include those on the perfect crystal, and any on an element, but not those behind its hull of competing phases."]}}